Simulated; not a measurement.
{"formula": "Rb3YAc2Se6", "space_group": "C2/m", "property": "orbital make-up of the electronic states", "method": {"name": "r²SCAN+rVV10, with Löwdin's projections of the states", "program": "our DFT code", "known_error": "In our tests on 61 crystals, our DFT code and VASP agreed within 0.05 eV on a centre and 1 point on a share nine times in ten, but another choice of orbitals often changes a share by 10 to 60% of itself, and typically moves a centre by 0.1 eV, or by 0.3 for an early metal's d and 0.7 for a metal's p."}, "notes": ["Our DFT code projects the states on free atoms' orbitals, made orthogonal by Löwdin's method, and our own script averages over energy, so counts and shares are approximate.", "A shell's centre is the mean energy of the middle 80% of its filled states, over all its element's atoms, and its marks are the means around their 10% and 90% points. Its count includes its share of the bonds, so a formally empty shell has one too.", "Energies are from the valence-band top, and states are counted down to −12 eV, or −17 for Rb 4p, Y 4d, Ac 6d and Se 4p. A shell may have gaps between its marks, so its centre is a mean and needn't be a level. Weight in a distant band can pull a mark far out, and the centre too.", "The shares of the highest filled and the lowest empty state are means over any states that are degenerate with them. Those within 0.3 eV can differ, since a flatter band nearby can outweigh that state.", "The rest of the states lies in shells that aren't named, such as most elements' outer s, or in no orbital, as between the atoms. Most metals' empty p shells aren't projected on, so their neighbours' counts and shares take in part of that weight.", "The d shells of Y and Ac are wide enough to take in part of the neighbours' states, so their weight in the filled states can be too high.", "The f shell of Ac is empty in the free atom, so its count is mixed in from other states, and its weight in the filled states depends much on the projection.", "These states are calculated without spin–orbit coupling, which would split Rb 4p and Se 4p.", "The remaining notes are on the crystal's structure and ground state.", "The gap in r²SCAN+rVV10 is typically 20 to 30% too narrow, by our tests.", "With spin–orbit coupling a gap in r²SCAN+rVV10 is usually too narrow, so it needn't be nearer the real one than the gap without."], "structure": {"cell": {"a": 7.717, "b": 13.367, "c": 8.317, "beta": 108.09}, "sites": [["Rb", "2a", 0, 0, 0], ["Rb", "4g", 0, 0.3305, 0], ["Y", "2d", 0, 0.5, 0.5], ["Ac", "4h", 0, 0.1665, 0.5], ["Se", "4i", 0.2546, 0, 0.7064], ["Se", "8j", 0.2261, 0.3427, 0.706]], "relaxed_in": "r²SCAN+rVV10", "starting_structure": "a calculated one from the Alexandria database"}, "values": {"filled_shells": {"Rb 4p": {"electrons_per_atom": 6.0, "centre_eV": -10.1, "lower_mark_eV": -10.5, "upper_mark_eV": -9.9}, "Y 4d": {"electrons_per_atom": 1.7, "centre_eV": null, "lower_mark_eV": null, "upper_mark_eV": -0.8}, "Ac 6d": {"electrons_per_atom": 1.8, "centre_eV": null, "lower_mark_eV": null, "upper_mark_eV": -0.7}, "Ac 5f": {"electrons_per_atom": 0.5, "centre_eV": -1.98, "lower_mark_eV": -10.8, "upper_mark_eV": -0.2}, "Se 4p": {"electrons_per_atom": 4.8, "centre_eV": -1.05, "lower_mark_eV": -2.1, "upper_mark_eV": -0.3}}, "shares_within_0.3_eV_of_the_valence_band_top_percent": {"Se 4p": 90, "Ac 5f": 4, "Ac 6d": 2, "the rest": 3}, "shares_within_0.3_eV_of_the_conduction_band_bottom_percent": {"Ac 6d": 49, "Y 4d": 24, "Se 4p": 7, "Ac 5f": 1, "the rest": 18}, "shares_of_the_highest_filled_state_percent": {"Se 4p": 91, "Ac 5f": 7, "the rest": 2}, "shares_of_the_lowest_empty_state_percent": {"Ac 6d": 50, "Y 4d": 25, "Se 4p": 6, "the rest": 19}}, "ground_state": {"method": "r²SCAN+rVV10", "program": "our DFT code", "energy_above_hull_meV_per_atom": 14, "magnetic_order": "none"}, "notes_on_the_results": {"notes": ["Part of Y 4d lies far down, among the s bands, which pull its lower mark down to −9.8 eV, and can pull its centre too, which comes out at −2.04 eV, so neither is given as a value.", "Part of Ac 6d lies far down, among the s bands, which pull its lower mark down to −11.2 eV, and can pull its centre too, which comes out at −2.73 eV, so neither is given as a value.", "The highest energy at which Rb 4p holds most of the states is −9.70 eV, and the next band begins 7.15 eV above that."]}, "run_times": {"this_property": ["Our DFT code, r²SCAN+rVV10 single point with density of states (12 atoms, 4×4×4 k-mesh, 567-point k-mesh for the density of states): 98 s on 16 vCPUs (Intel Xeon)."]}}